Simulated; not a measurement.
{"film": "Rh", "face": "Rh(111)", "precursor": "Rh(EtCp)(cod)", "co_reactants": ["CH3CH(CH3)OH"], "abbreviations": {"EtCpH": "1-ethylcyclopentadiene, C7H10", "EtCp": "ethylcyclopentadienyl, C7H9", "cod": "1,5-cyclooctadiene, C8H12"}, "about": "A calculated cycle of thermal atomic layer deposition (ALD), in growth on one face of the film itself, so it says nothing of nucleation on another material. Its values are calculated, and use a measurement only where they say so. The precursor and the process may never have been tried, and volatility wasn't calculated. * marks an adsorbed species, (g) a gas and (s) a solid. Formulas show which atoms are joined, and no multiple bonds.", "caveat": "In rev-vdW-DF2's tests of this slab with Cl, CO and an adatom, a finer k-mesh than the energies' moved an energy of adsorption by up to 0.01 eV (0.6%), a wider cell (where the site was the same) by 0.04 eV (2.1%), and more held layers by 0.06 eV (3.0%), where the percentages are of those energies' mean size. The clean slab has no moment in rev-vdW-DF2, but r²SCAN+rVV10 has a magnetic state that is 3 meV an atom lower, which isn't used.", "series": ["Thermal ALD on Rh(111) with CH3CH(CH3)OH, in which the metal's precursor changes", "Thermal ALD on Rh(111) from Rh(EtCp)(cod), in which the co-reactant changes", "Thermal ALD from Rh(EtCp)(cod) and CH3CH(CH3)OH, in which the film or its face changes"], "conditions": "Rh(EtCp)(cod) at 10 Pa for 2 s, then CH3CH(CH3)OH at 100 Pa for 10 s, each followed by 5 s in vacuum.", "method": {"slab": "The slab was cut from the crystal at rev-vdW-DF2's lattice (a = 3.811 Å), and is 6.6 Å thick, with its lowest 50% of atoms held.", "dft": "Plane-wave PAW DFT in our DFT code. Each adsorbed fragment and each step was calculated alone on a slab about 11 to 14 Å wide. Learned potentials proposed poses and paths, and rev-vdW-DF2 gave the structures and the adsorbates' harmonic vibrations. r²SCAN+rVV10, optB88-vdW and RPBE are single points on those. optB88-vdW is close kin to rev-vdW-DF2, so their agreement shows little. RPBE has no dispersion, and can leave a molecule unbound on those structures, which acts as a false barrier to its landing, so its kinetics means little for bulky precursors.", "network": "The steps were listed by rule: the loss of each ligand, the scissions of small fragments, chosen transfers of H and of ligands, and the ways to volatile products. A step outside that list may be faster. A metal complex or silane that any of our cycles doses is taken only in the pose in which it lands, even where a step makes it on the face. Some have a form that is lower by 0.2 to about 2 eV, so such a step can be far too slow. A larger ligand breaks down only by the one or two routes that a rough search with the learned potential PET-MAD found easiest, and takes H in one order. That choice matters: for one Ru precursor, adding other cycles' carbon fragments cut the growth 7 to 600 times, and the precursor's own deposition thousands of times.", "rates": "Harmonic transition-state theory, on the adsorbates' own modes less a saddle's lowest, with those under 50 cm⁻¹ raised to that, and ideal gases with their full entropy. There's no tunnelling, and equivalent paths count once. Diffusion and a molecule's landing in its adsorbed state are assumed to have no barrier. An atom joins or leaves a solid, with no barrier, as a bare adatom. On a flat face a lone one usually lies well above the solid, so the last ligand may leave more easily at a real step or island. A metal atom can also do so with one of the face's O, as at a kink, and in a further run with one halogen. Either can give etching, which may or may not be real. Where DFT's layers of a compound film's own elements, or of Al or Zn, gather into islands, atoms also pass straight between those and the solids, which can speed etching as well as growth, though a step's values are a lone adatom's. Other atoms first have to leave theirs.", "simulation": "Our own mean-field rate equations, with 15 sites a nm² and nothing fitted to measurements, ran from the clean face for up to 100 cycles. Residues can go on building up for thousands, so even a growth that isn't marked as still changing may later fall, or stop. By-products never return, one with a metal, Si or B but no C or H leaves no faster than its vapour pressure in that functional allows (where it isn't also a reactant, and the calculated solids and 100 Pa of O2 can make it up; RPBE's is often many powers of ten above the others', and can give false etching), and the face keeps its structure. In a cycle, residues stay on top and block the face, and a solid that their chemical potentials favour is only noted. The precursor was also run by itself, on the steps that all its cycles on this face share, and once more with its metal's carbides, nitrides, oxides and phosphides free to grow and one atomic layer of the film within reach. Any carbon of its own can also become graphite, with no barrier, in a third such run, and in no other. In those three its own O, and its N except on a nitride, are crowded as its other fragments are. No other solid has a surface of its own, so the model can miss the growth of an oxide that ends a real window. The cycles ended sooner only where they repeated exactly, or were very slow to integrate. Any others are marked as still changing if their deposit varied by over 5% plus 0.005 atoms a nm² in the last 30, unless they swing. A swing's mean can depend on the time steps. Bare foreign adatoms that are under 1e-20 a site name no solid, unless the face also holds islands of them, or bare carbon chains.", "crowding": "A fragment's binding weakens as in DFT's layers of it, or of one with the same two or more atoms other than H, and steeply beyond the densest, which a small cell can make too sharp for a large ligand. Any other, and NH3, is raised by the layer's spreading pressure times its van der Waals footprint, and if it's volatile by at most its binding. Any attraction in DFT's layers is left out, unless single atoms gather into islands. A gas with a calculated vapour pressure counts as volatile above 1e-4 Pa, a sharp switch that can itself start or stop the growth. Only this cycle's own layers lend their curves, so another cycle on this face may crowd the same fragment differently. A molecule that may lie on top of the layer takes almost no room, so one that evaporates slowly can pile up past a layer. A metal complex's saddle is raised as its reactants are, and any other by the mean of its two sides. There are no hydrogen bonds between unlike species, so NH3 and H2O are hindered too much. In 5678 of our rev-vdW-DF2 calculations of a fragment or a saddle in a layer of another, made after this rule was chosen, the mean rise was 0.52 eV, and 0.80 eV by this rule, whose mean error was 0.50 eV (77% of the rises' mean size). 40% of those layers were of O, CO, Cl or F, and 75% on pure metals. A full layer can jam, since a step's products need their whole size in it, which can give a false lack of growth. Growth can be very sensitive to those sizes: making one residue 7% smaller cut one cycle's a hundredfold, and giving fragments that differ only in H their own sizes, in place of one, moved some onsets by over 200 K, in several functionals alike. The model also assumes that H crowds only H, that bare metal atoms crowd only each other, that a co-reactant's own O, N, halogen, Si, B, Al or Zn species crowd only each other (but for O beside a halide or oxide precursor), and that all the rest crowd each other. In DFT's layers those groups do crowd each other. The assumption stands in for a real layer's defects and for reactions on top of it, so the groups' amounts can add up to more than a real face holds. One further run has a single group. Where a layer was calculated in two cells, and its lone fragment binds more strongly in the wider one than in the narrower, that gain is left out, as is any smaller repulsion."}, "checks_against_measurements": ["This model missed our pass mark against published processes (70% of each outcome right, and temperatures within 50 K, better than guessing their median and 75% in order). So did an earlier version, whose cases guided its changes. It ran at its own doses, on flat faces, and is fitted to no case, but wasn't built blind to any. Growth counted, self-limited or not, at any temperature that the paper tried, unless one foreign solid stayed favoured. The figures are rev-vdW-DF2's. Its new cases are too few for a pass. Of 6 processes that grew the metal, it grew it in 3, but all of those are just old cases with one more dose. In 6 that grew an oxide or a nitride, it grew no metal, but nothing else either. For 7 precursors, its temperatures of decomposition were a mean 219 K from the published ones (42% of the absolute temperature; +162 K with its sign), or 120 K (23%; +40 K) if their carbon can become graphite, against 85 K for guessing their median. Many of the published ones are only upper bounds, and one is disputed. On the old cases, which are no test of the changes, it grew the metal in 19 of the 24 that did (RPBE in 4, and rev-vdW-DF2 in 2 if every adsorbate crowds every other), and wrongly in 3 of the 11 that didn't. It was off by 78 K (16%; +58 K) in 18 lowest reported temperatures of growth, against 47 K for guessing, and by 267 K (50%; +255 K) in 8 of decomposition, or 126 K (24%; +37 K) with graphite, against 86 K. Temperatures outside 50 to 650 °C count as those ends, and without graphite 9 of the 15 precursors didn't decompose below 650 °C. Most of the processes that grew the metal burn the ligands of Ru, Rh or Ir, and none confirms the model's growth from a chloride, or of a silicide or an aluminide.", "Against the tabulated enthalpies of 26 whole reactions of 12 precursors (halides, carbonyls and RuO₄), for each molecule of precursor, the mean absolute error was 1.57 eV (47% of the mean size) in rev-vdW-DF2, 1.59 (47%) in r²SCAN+rVV10, 1.94 (57%) in optB88-vdW and 1.76 (52%) in RPBE. Every one was too far uphill in every method, so the methods' spread doesn't show this error. VASP repeated three of them in all but RPBE, and was a further 0.05 to 0.36 eV uphill (2% to 13% of the error). In rev-vdW-DF2, 93 differences between them of over 0.3 eV (5.1 on average) were 15% off, and 95% had the right sign. So rev-vdW-DF2 missed our pass mark (0.5 eV and 15%). For 3 that burn two precursors' ligands, the mean absolute error was 5.53 eV (8.9% of the mean size) in rev-vdW-DF2, 4.46 (7.1%) in r²SCAN+rVV10, 5.67 (9.1%) in optB88-vdW and 4.88 (7.8%) in RPBE. So rev-vdW-DF2 missed our pass mark (the same).", "Against 15 barriers of small molecules on Ru, Rh, Ir and NiAl, derived from measurements (three are those of functionals that match molecular beams, one of them RPBE), the mean absolute error was 0.41 eV (46% of the mean size) in rev-vdW-DF2, 0.50 (55%) in r²SCAN+rVV10, 0.35 (39%) in optB88-vdW and 0.16 (18%) in RPBE. On average rev-vdW-DF2 put the 7 from the gas 0.56 eV (77%) too low, the 5 splittings on the surface 0.29 eV (31%) too low and the 3 recombinations 0.28 eV (22%) too high. In rev-vdW-DF2, 29 differences between them of over 0.2 eV (0.87 on average) were 58% off, and 86% had the right sign. So rev-vdW-DF2 missed our pass mark (0.2 eV and 25%, with differences under 50% off and 85% right in sign). RPBE met it. Trends between faces are barely tested. No measured case had a halogen, a precursor or a large ligand, or was on Mo or a silicide.", "Against 9 binding energies of H, O and small molecules on Ru, Rh and Ir, derived from measurements, the mean absolute error was 0.33 eV (29% of the mean size) in rev-vdW-DF2, 0.49 (43%) in r²SCAN+rVV10, 0.33 (29%) in optB88-vdW and 0.29 (25%) in RPBE. In rev-vdW-DF2, all of them were too strong. RPBE's error is mostly that of NH₃ and two alkanes, which it binds too weakly or not at all. In rev-vdW-DF2, 7 differences between them of over 0.2 eV (0.61 on average) were 25% off, and 100% had the right sign. So rev-vdW-DF2 missed our pass mark (0.2 eV and 25%, with differences under 50% off and 85% right in sign). Trends between faces are barely tested. No measured case had a halogen, a precursor or a large ligand, or was on Mo or a compound."], "this_network": {"fragments": 105, "steps": {"with a saddle": 138, "with an estimated top": 2}, "layers": 12}, "how_steps_are_given": "Each functional's list is the reaction energy and the barrier (electronic, in eV), and log10 of the rate constant per second at 200, 300 and 400 °C. All are for the bare face, and count from reactants that lie apart, so crowding changes them. A rate is the constant times each reactant's coverage, and a landing's is for one site at its dose's pressure. The bonds and the prefactor are rev-vdW-DF2's, and the prefactor goes with the electronic barrier at 300 °C. The lists of fastest steps rank only scissions, chosen transfers and desorption, and not additions or most other reverse steps, which may be faster.", "cycle": {"simulation": "rev-vdW-DF2's at 400 °C", "outcome": "no growth of Rh, with solid C favoured", "route": "A closed route for one unit of film, which doesn't run at any useful rate. It's pieced together from the commonest steps in any of that simulation's cycles, with a preference for taking up a co-reactant and for ordinary by-products.", "net": {"reaction": "Rh(EtCp)(cod)(g) + 9/2 CH3CH(CH3)OH(g) → Rh(s) + 9/2 CH3C(CH3)O(g) + 15/2 C2H4(g)", "electronic energy, and free energy at 200, 300 and 400 °C with each gas at 1 bar, in eV": {"rev-vdW-DF2": [5.96, -0.61, -1.81, -3.01], "r²SCAN+rVV10": [6.62, 0.05, -1.16, -2.35], "optB88-vdW": [5.49, -1.08, -2.29, -3.48], "RPBE": [3.49, -3.08, -4.29, -5.48]}, "agreement": "The functionals agree on the sign at 300 °C, where they differ by up to 3.13 eV, or 131% of its mean size.", "by_other_methods": {"about": "Enthalpy at 298 K, partly from measurement. The gases and the solid's free atoms are in each method, in Gaussians, with rev-vdW-DF2's vibrations. The atoms condense by their elements' measured enthalpies of sublimation (CRC Handbook, 2000), and a compound forms from its elements in rev-vdW-DF2. It has no spin–orbit coupling, whose lowering of a heavy atom would put deposition further downhill. No rate or simulation uses it. Against the tabulated enthalpies of 12 reductions of gaseous halides and oxides by H₂, the mean absolute error was 0.46 eV (20% of the mean size) in ωB97M-V, 0.55 (23%) in ωB97M(2) and 0.35 (15%) in CCSD(T). So ωB97M-V missed our pass mark (0.5 eV and 15%). On the 26 reactions by which the slabs' methods were checked, the mean absolute error was 0.72 eV (21% of the mean size) in ωB97M-V, 0.85 (25%) in ωB97M(2) and 0.32 (9.4%) in CCSD(T). On the 3 that burn ligands, the mean absolute error was 1.68 eV (2.7% of the mean size) in ωB97M-V, 1.68 (2.7%) in ωB97M(2) and 0.32 (2.1%) in CCSD(T) (on the 1 that gave a value). No scored case had Rh or Ir.", "enthalpy_at_25_°C_eV": {"CCSD(T)": 5.32, "ωB97M-V": 4.84, "ωB97M(2)": 5.73}}}, "doses": [{"dose": "Rh(EtCp)(cod)", "sum": "Rh(EtCp)(cod)(g) + 15/2 CCHCHC* + 3 H* → Rh(s) + 3 CCHCHC(C)CHC* + 15/2 C2H4(g) + 9/2 C2*", "steps": [{"step": "Rh(EtCp)(cod)(g) → Rh(EtCp)(cod)*", "rev-vdW-DF2": [-1.56, 0.0, 3.7, 3.6, 3.6], "r²SCAN+rVV10": [-1.96, 0.0, 3.7, 3.6, 3.6], "optB88-vdW": [-1.63, 0.0, 3.7, 3.6, 3.6], "RPBE": [0.37, 0.37, -5.2, -4.4, -3.8]}, {"step": "Rh(EtCp)(cod)* → Rh(cyclo[C(CHCH3)CHCHCHCH])(cod)* + H*", "rev-vdW-DF2": [-1.87, 0.33, 10.4, 10.8, 11.1], "r²SCAN+rVV10": [-2.1, 0.25, 11.3, 11.5, 11.7], "optB88-vdW": [-1.77, 0.48, 8.8, 9.5, 10.0], "RPBE": [-0.56, 0.69, 6.6, 7.6, 8.4], "bonds_at_the_saddle": "C–H 1.43 Å", "log10_prefactor": 13.7}, {"step": "Rh(cyclo[C(CHCH3)CHCHCHCH])(cod)* → Rh(cod)* + cyclo[C(CHCH3)CHCHCHCH]*", "rev-vdW-DF2": [-0.7, 0.05, 12.8, 12.9, 12.9], "r²SCAN+rVV10": [-0.78, 0.04, 12.9, 13.0, 13.0], "optB88-vdW": [-0.7, 0.05, 12.8, 12.9, 13.0], "RPBE": [-1.11, 0.03, 13.0, 13.1, 13.1], "bonds_at_the_saddle": "Rh–C 2.34 Å", "log10_prefactor": 13.3}, {"step": "Rh(cod)* → Rh(cyclo[CH2CH2CHCHCH2CHCHCH])* + H*", "rev-vdW-DF2": [0.12, 0.98, 3.3, 4.9, 6.0], "r²SCAN+rVV10": [0.09, 0.9, 4.1, 5.5, 6.6], "optB88-vdW": [0.18, 1.06, 2.4, 4.2, 5.4], "RPBE": [0.2, 1.36, -0.8, 1.5, 3.2], "bonds_at_the_saddle": "C–H 1.18 Å", "log10_prefactor": 13.5}, {"step": "Rh(cyclo[CH2CH2CHCHCH2CHCHCH])* → Rh* + cyclo[CH2CH2CHCHCH2CHCHCH]*", "note": "Its top is the highest of several saddles.", "rev-vdW-DF2": [0.19, 1.14, 1.4, 3.3, 4.5], "r²SCAN+rVV10": [-0.02, 1.01, 2.8, 4.4, 5.5], "optB88-vdW": [0.3, 1.21, 0.6, 2.6, 4.0], "RPBE": [1.02, 1.96, -7.3, -4.0, -1.6], "bonds_at_the_saddle": "Rh–C 2.02 Å", "log10_prefactor": 13.3}, {"step": "cyclo[CH2CH2CHCHCH2CHCHCH]* → cyclo[CH2CHCHCHCH2CHCHCH]* + H*", "rev-vdW-DF2": [-0.43, 0.4, 9.9, 10.5, 10.9], "r²SCAN+rVV10": [-0.5, 0.38, 10.1, 10.6, 11.0], "optB88-vdW": [-0.34, 0.5, 8.9, 9.6, 10.2], "RPBE": [-0.25, 0.55, 8.4, 9.2, 9.8], "bonds_at_the_saddle": "C–H 1.48 Å", "log10_prefactor": 14.0}, {"step": "cyclo[CH2CHCHCHCH2CHCHCH]* → cyclo[CCHCH2CHCHCHCH2CH]* + H*", "rev-vdW-DF2": [0.06, 0.55, 8.6, 9.4, 10.0], "r²SCAN+rVV10": [0.03, 0.55, 8.5, 9.3, 9.9], "optB88-vdW": [0.13, 0.62, 7.8, 8.7, 9.4], "RPBE": [0.11, 0.61, 7.9, 8.8, 9.5], "bonds_at_the_saddle": "C–H 1.62 Å", "log10_prefactor": 14.2}, {"step": "cyclo[CCHCH2CHCHCHCH2CH]* → cyclo[CCCH2CHCHCHCH2CH]* + H*", "rev-vdW-DF2": [-0.12, 0.45, 9.4, 10.1, 10.5], "r²SCAN+rVV10": [-0.14, 0.46, 9.3, 10.0, 10.4], "optB88-vdW": [-0.06, 0.51, 8.8, 9.5, 10.1], "RPBE": [-0.08, 0.5, 8.9, 9.6, 10.1], "bonds_at_the_saddle": "C–H 1.57 Å", "log10_prefactor": 14.0}, {"step": "cyclo[CCCH2CHCHCHCH2CH]* → cyclo[CCCH2CHCHCCH2CH]* + H*", "rev-vdW-DF2": [-0.08, 0.58, 8.2, 9.0, 9.6], "r²SCAN+rVV10": [-0.11, 0.59, 8.0, 8.9, 9.5], "optB88-vdW": [0.08, 0.73, 6.6, 7.7, 8.5], "RPBE": [0.13, 0.79, 6.0, 7.2, 8.1], "bonds_at_the_saddle": "C–H 1.52 Å", "log10_prefactor": 14.1}, {"step": "cyclo[CCCH2CHCHCCH2CH]* → cyclo[CCCH2CHCHCCHCH]* + H*", "rev-vdW-DF2": [-0.29, 0.53, 9.0, 9.7, 10.3], "r²SCAN+rVV10": [-0.36, 0.49, 9.4, 10.1, 10.6], "optB88-vdW": [-0.18, 0.66, 7.6, 8.6, 9.3], "RPBE": [-0.19, 0.64, 7.9, 8.8, 9.5], "bonds_at_the_saddle": "C–H 1.49 Å", "log10_prefactor": 14.4}, {"step": "cyclo[CCCH2CHCHCCHCH]* → cyclo[CCCHCHCCHCHCH]* + H*", "rev-vdW-DF2": [-0.32, 0.69, 7.0, 8.1, 8.8], "r²SCAN+rVV10": [-0.42, 0.64, 7.4, 8.4, 9.2], "optB88-vdW": [-0.28, 0.76, 6.1, 7.4, 8.3], "RPBE": [-0.28, 0.75, 6.2, 7.5, 8.3], "bonds_at_the_saddle": "C–H 1.48 Å", "log10_prefactor": 14.1}, {"step": "cyclo[CCCHCHCCHCHCH]* → CCHCHCHCCHCHC*", "rev-vdW-DF2": [-0.56, 0.98, 3.1, 4.8, 6.1], "r²SCAN+rVV10": [-0.74, 0.96, 3.2, 4.9, 6.2], "optB88-vdW": [-0.52, 1.02, 2.5, 4.4, 5.7], "RPBE": [-0.53, 1.0, 2.8, 4.6, 5.9], "bonds_at_the_saddle": "C–C 1.95 Å", "log10_prefactor": 13.4}, {"step": "cyclo[C(CHCH3)CHCHCHCH]* → cyclo[C(CHCH2)CHCHCHCH]* + H*", "rev-vdW-DF2": [-0.15, 0.6, 7.4, 8.3, 9.0], "r²SCAN+rVV10": [-0.24, 0.57, 7.7, 8.6, 9.2], "optB88-vdW": [-0.04, 0.71, 6.2, 7.4, 8.2], "RPBE": [0.04, 0.75, 5.9, 7.1, 7.9], "bonds_at_the_saddle": "C–H 1.34 Å", "log10_prefactor": 13.6}, {"step": "cyclo[C(CHCH2)CHCHCHCH]* → cyclo[C(CHCH)CHCHCHCH]* + H*", "rev-vdW-DF2": [0.0, 0.54, 8.7, 9.5, 10.0], "r²SCAN+rVV10": [-0.07, 0.51, 9.0, 9.7, 10.2], "optB88-vdW": [0.11, 0.64, 7.6, 8.5, 9.2], "RPBE": [0.12, 0.66, 7.4, 8.4, 9.1], "bonds_at_the_saddle": "C–H 1.61 Å", "log10_prefactor": 14.2}, {"step": "cyclo[C(CHCH)CHCHCHCH]* → cyclo[C(CHC)CHCHCHCH]* + H*", "rev-vdW-DF2": [0.0, 0.55, 8.5, 9.3, 9.9], "r²SCAN+rVV10": [-0.05, 0.56, 8.4, 9.3, 9.9], "optB88-vdW": [0.05, 0.62, 7.8, 8.8, 9.4], "RPBE": [0.02, 0.59, 8.0, 9.0, 9.6], "bonds_at_the_saddle": "C–H 1.59 Å", "log10_prefactor": 14.2}, {"step": "CCHCHCHCCHCHC* → CHCHCHC* + CCHCHC*", "rev-vdW-DF2": [0.26, 1.37, -0.4, 2.1, 3.9], "r²SCAN+rVV10": [0.2, 1.45, -1.3, 1.3, 3.2], "optB88-vdW": [0.35, 1.34, -0.1, 2.3, 4.1], "RPBE": [0.24, 1.23, 1.1, 3.3, 4.9], "bonds_at_the_saddle": "C–C 1.98 Å", "log10_prefactor": 14.1}, {"step": "cyclo[C(CHC)CHCHCHCH]* → CHCHCHC(CH)CHC*", "rev-vdW-DF2": [0.55, 1.17, 0.9, 3.0, 4.5], "r²SCAN+rVV10": [0.51, 1.19, 0.7, 2.8, 4.3], "optB88-vdW": [0.66, 1.26, -0.1, 2.2, 3.8], "RPBE": [0.67, 1.26, -0.1, 2.2, 3.8], "bonds_at_the_saddle": "C–C 1.99 Å", "log10_prefactor": 13.3}, {"step": "CHCHCHC(CH)CHC* → CCHCHC(CH)CHC* + H*", "rev-vdW-DF2": [-0.14, 0.44, 9.7, 10.4, 10.8], "r²SCAN+rVV10": [-0.21, 0.41, 10.0, 10.6, 11.0], "optB88-vdW": [-0.07, 0.51, 9.0, 9.8, 10.3], "RPBE": [-0.1, 0.49, 9.2, 9.9, 10.5], "bonds_at_the_saddle": "C–H 1.59 Å", "log10_prefactor": 14.2}, {"step": "CCHCHC(CH)CHC* → CCHCHC(C)CHC* + H*", "rev-vdW-DF2": [-0.15, 0.42, 10.3, 10.9, 11.3], "r²SCAN+rVV10": [-0.17, 0.44, 10.0, 10.7, 11.1], "optB88-vdW": [-0.15, 0.42, 10.2, 10.8, 11.3], "RPBE": [-0.29, 0.3, 11.5, 11.9, 12.2], "bonds_at_the_saddle": "C–H 1.59 Å", "log10_prefactor": 14.6}, {"step": "CHCHCHC* → CCHCHC* + H*", "rev-vdW-DF2": [-0.25, 0.33, 10.8, 11.2, 11.5], "r²SCAN+rVV10": [-0.31, 0.3, 11.0, 11.4, 11.7], "optB88-vdW": [-0.21, 0.38, 10.2, 10.7, 11.1], "RPBE": [-0.23, 0.36, 10.4, 10.9, 11.3], "bonds_at_the_saddle": "C–H 1.57 Å", "log10_prefactor": 14.1}, {"step": "CCHCHC* → CHCHC* + C*", "times": "15/2", "rev-vdW-DF2": [0.54, 1.53, -2.7, 0.0, 2.0], "r²SCAN+rVV10": [0.39, 1.54, -2.8, 0.0, 1.9], "optB88-vdW": [0.56, 1.56, -3.1, -0.3, 1.7], "RPBE": [0.59, 1.58, -3.3, -0.4, 1.6], "bonds_at_the_saddle": "C–C 2.08 Å", "log10_prefactor": 13.5}, {"step": "CHCHC* → CCHC* + H*", "times": "15/2", "rev-vdW-DF2": [0.23, 0.75, 6.4, 7.6, 8.4], "r²SCAN+rVV10": [0.19, 0.75, 6.4, 7.6, 8.4], "optB88-vdW": [0.32, 0.84, 5.5, 6.8, 7.8], "RPBE": [0.29, 0.81, 5.8, 7.1, 8.0], "bonds_at_the_saddle": "C–H 1.63 Å", "log10_prefactor": 14.2}, {"step": "CCHC* → CHC* + C*", "times": "15/2", "rev-vdW-DF2": [-0.02, 1.13, 2.1, 4.2, 5.6], "r²SCAN+rVV10": [-0.18, 1.13, 2.2, 4.2, 5.6], "optB88-vdW": [0.04, 1.13, 2.2, 4.2, 5.6], "RPBE": [0.07, 1.18, 1.6, 3.7, 5.2], "bonds_at_the_saddle": "C–C 2.15 Å", "log10_prefactor": 14.1}, {"step": "CHC* + H* → C2H2*", "times": "15/2", "rev-vdW-DF2": [-0.27, 0.7, 6.0, 7.3, 8.3], "r²SCAN+rVV10": [-0.17, 0.75, 5.4, 6.8, 7.8], "optB88-vdW": [-0.4, 0.7, 6.0, 7.3, 8.3], "RPBE": [-0.39, 0.7, 6.0, 7.3, 8.2], "bonds_at_the_saddle": "C–H 1.61 Å", "log10_prefactor": 13.5}, {"step": "C2H2* + H* → CH2CH*", "times": "15/2", "rev-vdW-DF2": [0.42, 0.63, 6.1, 7.3, 8.2], "r²SCAN+rVV10": [0.46, 0.67, 5.7, 7.0, 7.9], "optB88-vdW": [0.37, 0.64, 6.0, 7.3, 8.1], "RPBE": [0.35, 0.62, 6.2, 7.4, 8.3], "bonds_at_the_saddle": "C–H 1.50 Å", "log10_prefactor": 12.9}, {"step": "CH2CH* + H* → C2H4*", "times": "15/2", "rev-vdW-DF2": [0.07, 0.52, 7.1, 8.2, 8.9], "r²SCAN+rVV10": [0.17, 0.62, 6.1, 7.3, 8.2], "optB88-vdW": [-0.08, 0.48, 7.6, 8.6, 9.3], "RPBE": [-0.13, 0.49, 7.5, 8.5, 9.2], "bonds_at_the_saddle": "C–H 1.61 Å", "log10_prefactor": 12.8}, {"step": "C2H4* → C2H4(g)", "times": "15/2", "rev-vdW-DF2": [1.26, 1.26, 3.3, 5.4, 6.9], "r²SCAN+rVV10": [1.49, 1.49, 0.7, 3.3, 5.1], "optB88-vdW": [1.23, 1.23, 3.6, 5.7, 7.2], "RPBE": [0.51, 0.51, 11.2, 12.0, 12.5], "log10_prefactor": 16.5}, {"step": "C* + H* → CH*", "times": "2", "rev-vdW-DF2": [-0.28, 0.74, 5.5, 6.9, 7.8], "r²SCAN+rVV10": [-0.17, 0.82, 4.7, 6.2, 7.3], "optB88-vdW": [-0.35, 0.74, 5.5, 6.9, 7.9], "RPBE": [-0.37, 0.73, 5.6, 7.0, 8.0], "bonds_at_the_saddle": "C–H 1.61 Å", "log10_prefactor": 13.4}, {"step": "CCHCHC* + CH* → CHCCHCHC*", "times": "2", "rev-vdW-DF2": [0.42, 1.25, -0.3, 2.0, 3.7], "r²SCAN+rVV10": [0.61, 1.41, -2.0, 0.6, 2.5], "optB88-vdW": [0.27, 1.16, 0.6, 2.8, 4.4], "RPBE": [0.22, 1.1, 1.2, 3.3, 4.8], "bonds_at_the_saddle": "C–C 2.35 Å", "log10_prefactor": 13.0}, {"step": "CHCCHCHC* + C* → CCHCHCCHC*", "times": "2", "rev-vdW-DF2": [-0.24, 1.1, 1.0, 3.1, 4.5], "r²SCAN+rVV10": [-0.23, 1.2, -0.1, 2.2, 3.8], "optB88-vdW": [-0.16, 1.07, 1.3, 3.3, 4.7], "RPBE": [-0.08, 1.08, 1.2, 3.2, 4.7], "bonds_at_the_saddle": "C–C 2.15 Å", "log10_prefactor": 12.7}, {"step": "CCHCHCCHC* + C* → CCHCHC(C)CHC*", "times": "2", "rev-vdW-DF2": [-0.17, 1.01, 2.2, 4.1, 5.4], "r²SCAN+rVV10": [0.02, 1.21, 0.1, 2.4, 4.0], "optB88-vdW": [-0.27, 0.92, 3.2, 4.9, 6.2], "RPBE": [-0.36, 0.86, 3.8, 5.4, 6.6], "bonds_at_the_saddle": "C–C 2.33 Å", "log10_prefactor": 13.0}, {"step": "2 C* → C2*", "times": "9/2", "rev-vdW-DF2": [0.73, 1.74, -5.2, -2.0, 0.2], "r²SCAN+rVV10": [0.9, 1.87, -6.6, -3.1, -0.7], "optB88-vdW": [0.69, 1.71, -4.9, -1.7, 0.5], "RPBE": [0.64, 1.68, -4.6, -1.5, 0.7], "bonds_at_the_saddle": "C–C 2.29 Å", "log10_prefactor": 13.3}, {"step": "Rh* → Rh(s)", "reaction_energy_eV": {"rev-vdW-DF2": -1.55, "r²SCAN+rVV10": -1.62, "optB88-vdW": -1.47, "RPBE": -1.36}}]}, {"dose": "CH3CH(CH3)OH", "sum": "3 CCHCHC(C)CHC* + 9/2 CH3CH(CH3)OH(g) + 9/2 C2* → 9/2 CH3C(CH3)O(g) + 15/2 CCHCHC* + 3 H*", "steps": [{"step": "CCHCHC(C)CHC* → CCHCHCCHC* + C*", "times": "3", "rev-vdW-DF2": [0.17, 1.19, 0.7, 2.9, 4.4], "r²SCAN+rVV10": [-0.02, 1.19, 0.7, 2.8, 4.4], "optB88-vdW": [0.27, 1.19, 0.7, 2.9, 4.4], "RPBE": [0.36, 1.22, 0.4, 2.6, 4.1], "bonds_at_the_saddle": "C–C 2.33 Å", "log10_prefactor": 13.3}, {"step": "CH3CH(CH3)OH(g) → CH3CH(CH3)OH*", "times": "9/2", "rev-vdW-DF2": [-0.83, 0.0, 5.0, 5.0, 4.9], "r²SCAN+rVV10": [-1.03, 0.0, 5.0, 5.0, 4.9], "optB88-vdW": [-0.9, 0.0, 5.0, 5.0, 4.9], "RPBE": [0.06, 0.06, 0.3, 0.6, 0.8]}, {"step": "CCHCHCCHC* → CHCCHCHC* + C*", "times": "3", "rev-vdW-DF2": [0.24, 1.34, -0.4, 2.0, 3.8], "r²SCAN+rVV10": [0.23, 1.43, -1.3, 1.3, 3.1], "optB88-vdW": [0.16, 1.23, 0.8, 3.0, 4.6], "RPBE": [0.08, 1.16, 1.5, 3.6, 5.1], "bonds_at_the_saddle": "C–C 2.15 Å", "log10_prefactor": 13.8}, {"step": "CH3CH(CH3)OH* → CH3CH(CH3)O* + H*", "times": "9/2", "rev-vdW-DF2": [-0.29, 0.79, 6.6, 7.7, 8.5], "r²SCAN+rVV10": [-0.42, 0.83, 6.2, 7.4, 8.2], "optB88-vdW": [-0.26, 0.84, 6.2, 7.3, 8.1], "RPBE": [0.01, 0.97, 4.8, 6.2, 7.2], "bonds_at_the_saddle": "O–H 1.54 Å", "log10_prefactor": 14.7}, {"step": "CH3CH(CH3)O* → CH3C(CH3)O* + H*", "times": "9/2", "rev-vdW-DF2": [-0.1, 0.6, 7.9, 8.8, 9.4], "r²SCAN+rVV10": [-0.17, 0.58, 8.1, 8.9, 9.5], "optB88-vdW": [-0.01, 0.69, 7.0, 8.0, 8.7], "RPBE": [0.15, 0.77, 6.2, 7.3, 8.2], "bonds_at_the_saddle": "C–H 1.54 Å", "log10_prefactor": 14.1}, {"step": "CHCCHCHC* → CCHCHC* + CH*", "times": "3", "rev-vdW-DF2": [-0.42, 0.83, 4.2, 5.6, 6.7], "r²SCAN+rVV10": [-0.61, 0.8, 4.5, 5.9, 6.9], "optB88-vdW": [-0.27, 0.89, 3.6, 5.1, 6.3], "RPBE": [-0.22, 0.88, 3.6, 5.2, 6.3], "bonds_at_the_saddle": "C–C 2.35 Å", "log10_prefactor": 13.0}, {"step": "CH3C(CH3)O* → CH3C(CH3)O(g)", "times": "9/2", "rev-vdW-DF2": [0.91, 0.91, 9.1, 10.7, 11.8], "r²SCAN+rVV10": [1.21, 1.21, 5.9, 8.1, 9.6], "optB88-vdW": [0.93, 0.93, 8.9, 10.6, 11.7], "RPBE": [-0.37, 0.0, 13.0, 13.1, 13.1], "log10_prefactor": 18.7}, {"step": "CH* → C* + H*", "times": "3", "rev-vdW-DF2": [0.28, 1.03, 3.5, 5.2, 6.4], "r²SCAN+rVV10": [0.17, 0.98, 3.9, 5.6, 6.8], "optB88-vdW": [0.35, 1.09, 2.8, 4.6, 5.9], "RPBE": [0.37, 1.1, 2.7, 4.5, 5.9], "bonds_at_the_saddle": "C–H 1.61 Å", "log10_prefactor": 14.2}, {"step": "C2* + H* → CHC*", "times": "9/2", "rev-vdW-DF2": [-0.56, 0.76, 5.5, 6.9, 7.9], "r²SCAN+rVV10": [-0.49, 0.82, 4.8, 6.4, 7.4], "optB88-vdW": [-0.6, 0.76, 5.5, 6.9, 7.9], "RPBE": [-0.59, 0.76, 5.5, 6.9, 7.9], "bonds_at_the_saddle": "C–H 1.63 Å", "log10_prefactor": 13.6}, {"step": "CHC* + C* → CCHC*", "times": "9/2", "rev-vdW-DF2": [0.02, 1.15, 0.9, 3.1, 4.6], "r²SCAN+rVV10": [0.18, 1.31, -0.7, 1.7, 3.4], "optB88-vdW": [-0.04, 1.09, 1.6, 3.6, 5.0], "RPBE": [-0.07, 1.11, 1.4, 3.4, 4.9], "bonds_at_the_saddle": "C–C 2.15 Å", "log10_prefactor": 13.2}, {"step": "CCHC* + H* → CHCHC*", "times": "9/2", "rev-vdW-DF2": [-0.23, 0.52, 7.6, 8.6, 9.3], "r²SCAN+rVV10": [-0.19, 0.57, 7.2, 8.2, 9.0], "optB88-vdW": [-0.32, 0.52, 7.6, 8.6, 9.3], "RPBE": [-0.29, 0.52, 7.6, 8.6, 9.3], "bonds_at_the_saddle": "C–H 1.63 Å", "log10_prefactor": 13.2}, {"step": "CHCHC* + C* → CCHCHC*", "times": "9/2", "rev-vdW-DF2": [-0.54, 0.99, 2.3, 4.2, 5.5], "r²SCAN+rVV10": [-0.39, 1.15, 0.7, 2.8, 4.3], "optB88-vdW": [-0.56, 1.0, 2.2, 4.1, 5.4], "RPBE": [-0.59, 0.99, 2.4, 4.2, 5.5], "bonds_at_the_saddle": "C–C 2.08 Å", "log10_prefactor": 12.9}]}]}, "competing_reactions": {"fastest_steps_of_each_reactant_and_ligand": {"Rh(EtCp)(cod)*": [{"step": "Rh(EtCp)(cod)* → Rh(cyclo[C(CHCH3)CHCHCHCH])(cod)* + H*", "values": "as above"}, {"step": "Rh(EtCp)(cod)* → Rh(cyclo[CH2CH2CHCHCH2CHCHCH])(EtCp)* + H*", "rev-vdW-DF2": [-1.77, 0.65, 7.1, 8.1, 8.8], "r²SCAN+rVV10": [-2.12, 0.65, 7.1, 8.1, 8.8], "optB88-vdW": [-1.59, 0.65, 7.0, 8.0, 8.7], "RPBE": [-0.25, 0.82, 5.3, 6.6, 7.5], "bonds_at_the_saddle": "C–H 1.57 Å", "log10_prefactor": 13.8}, {"step": "Rh(EtCp)(cod)* → Rh(cod)* + (EtCp)*", "note": "Its top isn't a converged saddle, but is held where a learned potential's was.", "rev-vdW-DF2": [-2.12, 0.65, 5.8, 6.9, 7.8], "r²SCAN+rVV10": [-2.32, 0.65, 5.7, 6.9, 7.7], "optB88-vdW": [-2.09, 0.7, 5.2, 6.5, 7.4], "RPBE": [-1.4, 0.75, 4.7, 6.0, 7.0], "log10_prefactor": 12.6}, {"step": "Rh(EtCp)(cod)* → Rh(EtCp)(cod)(g)", "rev-vdW-DF2": [1.56, 1.56, 1.2, 4.0, 6.0], "r²SCAN+rVV10": [1.96, 1.96, -3.0, 0.5, 3.0], "optB88-vdW": [1.63, 1.63, 0.5, 3.5, 5.5], "RPBE": [-0.37, 0.0, 13.0, 13.1, 13.1], "log10_prefactor": 17.8}], "CH3CH(CH3)OH*": [{"step": "CH3CH(CH3)OH* → CH3CH(CH3)OH(g)", "rev-vdW-DF2": [0.83, 0.83, 8.3, 9.7, 10.6], "r²SCAN+rVV10": [1.03, 1.03, 6.1, 7.9, 9.1], "optB88-vdW": [0.9, 0.9, 7.6, 9.1, 10.1], "RPBE": [-0.06, 0.0, 13.0, 13.1, 13.1], "log10_prefactor": 17.0}, {"step": "CH3CH(CH3)OH* → CH3CH(CH3)O* + H*", "values": "as above"}, {"step": "CH3CH(CH3)OH* → CH3CH(CH2)OH* + H*", "rev-vdW-DF2": [0.0, 0.68, 6.4, 7.4, 8.1], "r²SCAN+rVV10": [-0.11, 0.63, 6.9, 7.8, 8.5], "optB88-vdW": [0.08, 0.78, 5.2, 6.4, 7.3], "RPBE": [0.27, 0.92, 3.8, 5.2, 6.3], "bonds_at_the_saddle": "C–H 1.49 Å", "log10_prefactor": 13.3}], "(EtCp)*": [{"step": "(EtCp)* → cyclo[C(CHCH3)CHCHCHCH]* + H*", "rev-vdW-DF2": [-0.46, 0.34, 10.3, 10.8, 11.2], "r²SCAN+rVV10": [-0.56, 0.31, 10.7, 11.1, 11.4], "optB88-vdW": [-0.39, 0.43, 9.4, 10.1, 10.5], "RPBE": [-0.27, 0.48, 8.9, 9.7, 10.2], "bonds_at_the_saddle": "C–H 1.42 Å", "log10_prefactor": 13.8}], "cod*": [{"step": "cod* → cyclo[CH2CH2CHCHCH2CHCHCH]* + H*", "rev-vdW-DF2": [-0.63, 0.23, 11.5, 11.7, 11.9], "r²SCAN+rVV10": [-0.7, 0.22, 11.5, 11.7, 11.9], "optB88-vdW": [-0.54, 0.31, 10.6, 11.0, 11.3], "RPBE": [-0.46, 0.35, 10.1, 10.6, 11.0], "bonds_at_the_saddle": "C–H 1.33 Å", "log10_prefactor": 13.7}, {"step": "cod* → cod(g)", "rev-vdW-DF2": [2.06, 2.06, -3.5, 0.4, 3.1], "r²SCAN+rVV10": [2.57, 2.57, -9.0, -4.1, -0.8], "optB88-vdW": [1.95, 1.95, -2.3, 1.3, 3.9], "RPBE": [-0.06, 0.0, 13.0, 13.1, 13.1], "log10_prefactor": 18.5}]}, "the_precursor_alone": {"about": "One dose and purge of the precursor on the clean face at 400 °C, in rev-vdW-DF2's simulation.", "gases_given_off_less_taken_up_per_nm2": {"H2(g)": 8.6, "Rh(EtCp)(cod)(g)": -1.2}, "left_on_each_nm2": {"CCHCHC(C)CHC*": 1.5, "CCHCHCHC*": 0.98, "CCHCHC*": 0.88}, "one_of_its_routes": "Rh(EtCp)(cod)(g) → Rh(s) + CCHCHC(C)CHC* + 2 CCHCHC* + 7 H2(g)", "steps": [{"step": "Rh(EtCp)(cod)(g) → Rh(EtCp)(cod)*", "values": "as above"}, {"step": "Rh(EtCp)(cod)* → Rh(cyclo[C(CHCH3)CHCHCHCH])(cod)* + H*", "values": "as above"}, {"step": "Rh(cyclo[C(CHCH3)CHCHCHCH])(cod)* → Rh(cod)* + cyclo[C(CHCH3)CHCHCHCH]*", "values": "as above"}, {"step": "Rh(cod)* → Rh(cyclo[CH2CH2CHCHCH2CHCHCH])* + H*", "values": "as above"}, {"step": "Rh(cyclo[CH2CH2CHCHCH2CHCHCH])* → Rh* + cyclo[CH2CH2CHCHCH2CHCHCH]*", "values": "as above"}, {"step": "cyclo[CH2CH2CHCHCH2CHCHCH]* → cyclo[CH2CHCHCHCH2CHCHCH]* + H*", "values": "as above"}, {"step": "cyclo[CH2CHCHCHCH2CHCHCH]* → cyclo[CCHCH2CHCHCHCH2CH]* + H*", "values": "as above"}, {"step": "cyclo[CCHCH2CHCHCHCH2CH]* → cyclo[CCCH2CHCHCHCH2CH]* + H*", "values": "as above"}, {"step": "cyclo[CCCH2CHCHCHCH2CH]* → cyclo[CCCH2CHCHCCH2CH]* + H*", "values": "as above"}, {"step": "cyclo[CCCH2CHCHCCH2CH]* → cyclo[CCCH2CHCHCCHCH]* + H*", "values": "as above"}, {"step": "cyclo[CCCH2CHCHCCHCH]* → cyclo[CCCHCHCCHCHCH]* + H*", "values": "as above"}, {"step": "cyclo[CCCHCHCCHCHCH]* → CCHCHCHCCHCHC*", "values": "as above"}, {"step": "cyclo[C(CHCH3)CHCHCHCH]* → cyclo[C(CHCH2)CHCHCHCH]* + H*", "values": "as above"}, {"step": "cyclo[C(CHCH2)CHCHCHCH]* → cyclo[C(CHCH)CHCHCHCH]* + H*", "values": "as above"}, {"step": "cyclo[C(CHCH)CHCHCHCH]* → cyclo[C(CHC)CHCHCHCH]* + H*", "values": "as above"}, {"step": "CCHCHCHCCHCHC* → CHCHCHC* + CCHCHC*", "values": "as above"}, {"step": "cyclo[C(CHC)CHCHCHCH]* → CHCHCHC(CH)CHC*", "values": "as above"}, {"step": "CHCHCHC(CH)CHC* → CCHCHC(CH)CHC* + H*", "values": "as above"}, {"step": "CCHCHC(CH)CHC* → CCHCHC(C)CHC* + H*", "values": "as above"}, {"step": "CHCHCHC* → CCHCHC* + H*", "values": "as above"}, {"step": "2 H* → H2*, with no saddle by assumption", "times": "7", "note": "Many starts of H2* fell apart as they relaxed on the learned potential PET-MAD, so the simulation lets it split and rejoin with no saddle, beside any path that has one. DFT didn't test that.", "reaction_energy_eV": {"rev-vdW-DF2": 0.57, "r²SCAN+rVV10": 0.62, "optB88-vdW": 0.53, "RPBE": 0.53}}, {"step": "H2* → H2(g)", "times": "7", "rev-vdW-DF2": [0.47, 0.47, 9.4, 10.2, 10.7], "r²SCAN+rVV10": [0.65, 0.65, 7.4, 8.6, 9.3], "optB88-vdW": [0.39, 0.39, 10.3, 10.9, 11.3], "RPBE": [0.22, 0.22, 12.0, 12.3, 12.6], "log10_prefactor": 14.3}, {"step": "Rh* → Rh(s)", "values": "as above"}]}, "by_thermodynamics": {"about": "Each reactant's most favourable overall reaction by itself or with the film, whatever its rate, among the calculated solids and this network's gases, by rev-vdW-DF2's free energy at 300 °C.", "Rh(EtCp)(cod)": {"reaction": "Rh(EtCp)(cod)(g) → Rh(s) + 39/4 C(s) + 21/4 CH4(g)", "electronic energy, and free energy at 200, 300 and 400 °C with each gas at 1 bar, in eV": {"rev-vdW-DF2": [-5.4, -8.44, -9.0, -9.54], "r²SCAN+rVV10": [-5.55, -8.59, -9.15, -9.69], "optB88-vdW": [-5.59, -8.63, -9.19, -9.73], "RPBE": [-4.87, -7.9, -8.46, -9.0]}, "agreement": "The functionals agree on the sign at 300 °C, where they differ by up to 0.73 eV, or 8% of its mean size."}, "CH3CH(CH3)OH": {"reaction": "CH3CH(CH3)OH(g) → 1/2 C(s) + 1/2 CO2(g) + 2 CH4(g)", "electronic energy, and free energy at 200, 300 and 400 °C with each gas at 1 bar, in eV": {"rev-vdW-DF2": [-0.65, -1.7, -1.89, -2.07], "r²SCAN+rVV10": [-0.63, -1.68, -1.87, -2.05], "optB88-vdW": [-0.7, -1.75, -1.94, -2.12], "RPBE": [-0.94, -1.99, -2.18, -2.36]}, "agreement": "The functionals agree on the sign at 300 °C, where they differ by up to 0.31 eV, or 16% of its mean size."}}, "decomposition_in_the_gas": {"method": "Single points in Gaussian bases in our DFT code, on PBE0-D3(BJ) structures, for the single steps that a search with the learned potential OrbMol-v2 found likeliest. Saddles have transition-state theory's rates, and bonds that break without one a ceiling, from rejoining at every collision. The rates are for 10 Pa of the vapour in 100 Pa of N2, and are forward ones alone, so less is lost where the products rejoin. Surfaces, chains and routes of several steps aren't counted, and can be far faster. Against 5 measured rates of silanes' and aluminium alkyls' eliminations at high pressure, the rates were off by a mean factor of 18.1 in ωB97M-V, 19.8 in PBE0-D3(BJ) and 86.0 in r²SCAN-D4. As free-energy barriers, in ωB97M-V, 8 differences between them of over 0.2 eV (0.68 on average) were 29% off, and 100% had the right sign. So ωB97M-V missed our pass mark (tenfold, with differences under 50% off and 85% right in sign). No transition metal's rate was checked, nor the slowing at low pressure. These rates aren't in the simulation.", "Rh(EtCp)(cod)": {"fastest_at_400_°C": "Rh(EtCp)(cod) → Rh(EtCp) + cod", "doubts": ["A cyclic diene can pass its hydrogens to the metal and on to another ligand, or lose them as H2, in several steps, which the total lacks.", "Some of these results are doubtful; see the notes after them."], "log10 of a ceiling on the calculated channels' forward rate per second at 200, 300 and 400 °C": {"ωB97M-V": [-15.5, -9.0, -4.5], "PBE0-D3(BJ)": [-16.2, -10.0, -5.5], "r²SCAN-D4": [-12.9, -7.2, -3.3], "ωB97M(2)": [-18.1, -11.7, -7.0]}, "notes_on_the_results": {"doubts": ["The fastest channel, Rh(EtCp)(cod) → Rh(EtCp) + cod, needs a change of spin, so its real rate may be lower by many powers of ten.", "ωB97M-V's energy of Rh(EtCp)(cod) → Rh(EtCp) + cod is 54 kJ/mol below CCSD(T)'s 402 (both electronic), so the main value is unsure."]}}, "CH3CH(CH3)OH": {"fastest_at_400_°C": "CH3CH(CH3)OH → CH3CHCH2 + H2O", "log10 of the calculated channels' forward rate per second at 200, 300 and 400 °C": {"ωB97M-V": [-16.1, -10.9, -7.3], "PBE0-D3(BJ)": [-15.7, -10.5, -6.9], "r²SCAN-D4": [-14.0, -9.2, -5.6], "ωB97M(2)": [-16.6, -11.3, -7.6], "CCSD(T)": [-16.9, -11.6, -7.8]}}}}, "simulated_growth": {"about": "Simulated every 25 °C. Growth is the metal's atoms a nm² in the last cycle, and counts from 0.15. It's unlimited, as in chemical vapour deposition, if it's over 30 or if a dose of the precursor by itself still deposits over a quarter as much after 200 to 1,900 s of it, on the shared steps, which lack any traps or routes that this cycle's add. That deposit may then still be changing, by tenfold or more. What one reactant deposits otherwise is named at about that share, and etching is a net loss of the metal. Such rates assume an endless supply of gas. Self-limited growth needn't be saturated, since the cycle may clear the residues that stop a reactant by itself. A window is where growth is self-limited, the metal's share of the deposit is within 9 at.% of the film's, the precursor doesn't go on depositing with its residues, and no foreign solid is named. One is named only if it's favoured at the end of every dose (in unlimited growth, of the precursor's), among the elements and the incomplete set of compounds, nearly all binary, that were calculated. The face also has to hold over one atom a nm² of each of its foreign elements, even if only in whole ligands, so a solid may be favoured within a window too. Of several, the one that gains most for each of its atoms is named, though another may be more stable. All four functionals put every checked deposition from a halide, a carbonyl or RuO4 too far uphill, by about half of its enthalpy's mean size, so a lack of growth, or etching, may be false even where they agree.", "doubt": "The precursor's carbon has no sink in the model's main runs, so any that stays shuts the face, and limits the growth by assumption. A lack of deposition by the precursor alone, or a window's upper end, is therefore no sign that it's stable. In the other limit, if its carbon can also become graphite with no barrier, which may be too easy, the precursor alone first goes on depositing at 325 °C in rev-vdW-DF2. Only bare C atoms and chains become graphite, so any other fragments can jam the face, and delay that by over 100 K.", "rev-vdW-DF2": {"outcomes": {"50 to 650 °C": "no growth of Rh, with solid C favoured"}, "°C": [100, 150, 200, 250, 300, 350, 400], "Rh in a cycle": [0, 0, 0, 0, 0, 0, 0], "Rh from the precursor alone, with no sink for its carbon": [0, 0, 0, 0, 0, 0, 0], "Rh from the precursor alone, if its residues can form solids, and its carbon graphite, with no barrier": [0, 0, 0, 0.0077, 0, 1.5, 2.5], "C left in broken ligands by its first dose": [17, 21, 21, 20, 20, 19, 19], "at_400_°C_where_the_cycles_give_no_growth": {"left_on_each_nm2": {"CCHCHC(C)CHC*": 2.6, "CCHCHC*": 0.24, "CCHCHCHC*": 0.051}, "most_limiting_step": "The face is still slowly filling with C, of which the doses remove less than they bring."}}, "r²SCAN+rVV10": {"outcomes": {"50 to 650 °C": "no growth of Rh, with solid C favoured"}, "°C": [100, 150, 200, 250, 300, 350, 400], "Rh in a cycle": [0, 0, 0, 0, 0, 0, 0], "Rh from the precursor alone, with no sink for its carbon": [0, 0, 0, 0, 0, 0, 0], "Rh from the precursor alone, if its residues can form solids, and its carbon graphite, with no barrier": [0, 0, 0, 0, 0, 1.1, 2.0], "C left in broken ligands by its first dose": [17, 22, 22, 21, 20, 20, 19], "at_400_°C_where_the_cycles_give_no_growth": {"left_on_each_nm2": {"CCHCHC(C)CHC*": 1.8, "CCHCHC*": 0.89, "CCHCHCHC*": 0.65}, "most_limiting_step": "The face is still slowly filling with C, of which the doses remove less than they bring."}}, "optB88-vdW": {"outcomes": {"50 to 650 °C": "no growth of Rh, with solid C favoured"}, "°C": [100, 150, 200, 250, 300, 350, 400], "Rh in a cycle": [0, 0, 0, 0, 0, 0, 0], "Rh from the precursor alone, with no sink for its carbon": [0.017, 0, 0, 0, 0, 0, 0], "Rh from the precursor alone, if its residues can form solids, and its carbon graphite, with no barrier": [0.017, 0, 0, 0, 0, 1.3, 2.7], "C left in broken ligands by its first dose": [17, 19, 21, 20, 20, 19, 19], "at_400_°C_where_the_cycles_give_no_growth": {"left_on_each_nm2": {"CCHCHC(C)CHC*": 2.7, "CCHCHC*": 0.073}, "most_limiting_step": "The face is still slowly filling with C, of which the doses remove less than they bring."}}, "RPBE": {"outcomes": {"50 to 650 °C": "no growth of Rh"}, "°C": [100, 150, 200, 250, 300, 350, 400], "Rh in a cycle": [0, 0, 0, 0, 0, 0, 0], "Rh from the precursor alone, with no sink for its carbon": [0, 0, 0, 0, 0, 0, 0], "Rh from the precursor alone, if its residues can form solids, and its carbon graphite, with no barrier": [0, 0, 0, 0, 0, 0, 0], "C left in broken ligands by its first dose": [0, 0, 0, 0, 0, 0, 0], "at_400_°C_where_the_cycles_give_no_growth": {"left_on_each_nm2": {}, "most_limiting_step": "Rh(EtCp)(cod)* → Rh(cyclo[C(CHCH3)CHCHCHCH])(cod)* + H*, in the dose and purge of Rh(EtCp)(cod). Its barrier on the bare face is 0.69 eV. Made ten times faster both ways, it raises the growth a few cycles later from 1.1e-07 to 8.1e-07, the most of 56 tried that pile up no residue. Over the last 20 of 200 more cycles the mean growth is 9.6e-07 with that haste, and 1.1e-07 without."}}, "rev-vdW-DF2, if every adsorbate crowds every other": {"50 to 650 °C": "no growth of Rh, with solid C favoured"}}, "one_simulated_cycle": {"about": "Cycle 100 of rev-vdW-DF2's simulation at 400 °C, on each nm². Only the largest amounts are given.", "doses": [{"dose": "Rh(EtCp)(cod)", "gases_given_off_less_taken_up": {}, "left_after_its_purge": {"CCHCHC(C)CHC*": 2.6, "CCHCHC*": 0.24, "CCHCHCHC*": 0.052}}, {"dose": "CH3CH(CH3)OH", "gases_given_off_less_taken_up": {}, "left_after_its_purge": {"CCHCHC(C)CHC*": 2.6, "CCHCHC*": 0.24, "CCHCHCHC*": 0.051}}]}, "simulated_window_up_to_400_°C": {"rev-vdW-DF2": "none", "r²SCAN+rVV10": "none", "optB88-vdW": "none", "RPBE": "none", "agreement": "No functional has one.", "rev-vdW-DF2, if every adsorbate crowds every other": "none"}}